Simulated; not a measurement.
{"formula": "PaUO4", "space_group": "P4/mmm", "property": "magnetic ground state among collinear orders", "method": {"name": "r²SCAN+U (U = 1 eV on uranium)", "program": "dft", "known_error": "On oxides and halides of Ce and uranium we have tested it on only two measured magnets, which are too few to give its error."}, "notes": ["The moments are spins alone, and a site's is that within a sphere whose radius is about 0.4 of its atom's shortest bond.", "The values with spin–orbit coupling rest on a further run, with no atom moved and the spins started along c. All the others leave it out. A small change in an actinide's spin doesn't show that the coupling matters little.", "The polarisation is averaged over about 0.1 eV.", "Few compounds of Pa have been made, so a missing competing phase is likelier than usual.", "A partly filled 5f shell has several states in r²SCAN, and a calculation can end in one that is up to 0.1 eV per atom above the lowest, with another gap and another ranking of the magnetic orders.", "The moments on protactinium and uranium are the spins alone, without the orbital moment, which opposes the spin and is usually as large or larger. The real moments on protactinium and uranium, and their order, may be quite different, or they may vanish."], "caution": "Some of these results are doubtful; see the notes after them.", "structure": {"cell": {"a": 3.869, "c": 5.497}, "sites": [["Pa", "1a", 0, 0, 0], ["U", "1d", 0.5, 0.5, 0.5], ["O", "4i", 0, 0.5, 0.2379]], "relaxed_in": "r²SCAN+U (U = 1 eV on uranium)", "starting_structure": "a guess, made by putting other elements into another crystal's structure, and relaxing or resizing it with learned potentials"}, "values": {"magnetic_order": "ferromagnetic", "kind_of_order_is_decided_in_this_method": true, "net_moment_μB_per_formula_unit": 3.0, "magnetisation_T": 0.42, "site_moments_μB": {"Pa": 0.37, "U": 2.16}, "spin_polarisation_at_fermi_level_percent": 99, "whole_band_gap_of_the_insulating_spin_eV": 3.84, "with_spin_orbit": {"sizes_of_spin_moments_μB": {"Pa": 0.32, "U": 2.0}, "net_spin_moment_μB_per_formula_unit": 2.77}, "without_it_on_the_same_k_points": {"sizes_of_spin_moments_μB": {"Pa": 0.37, "U": 2.16}, "net_spin_moment_μB_per_formula_unit": 3.0}, "list_of_orders": [{"order": "parallel spins", "energy_meV_per_magnetic_atom": 0}, {"order": "spins opposed in all of the U–U pairs at 3.87 Å and none at 5.49 Å (0.1 μB on Pa)", "energy_meV_per_magnetic_atom": 11.5}, {"order": "spins opposed in half of the U–U pairs at 3.87 Å and all at 5.49 Å (no moment on Pa)", "energy_meV_per_magnetic_atom": 12.2}]}, "ground_state": {"method": "r²SCAN+U", "program": "dft", "energy_above_hull_meV_per_atom": 0}, "notes_on_the_results": {"notes": ["By their coarse meshes of k-points, the list's energies can be several meV off.", "This is the lowest state found from 12 collinear starts. The list's distances and energies, per Pa or U atom, are from rougher runs with fewer k-points, on the structure relaxed from parallel spins. With the two compared states relaxed and with the full k-points, the best other state lies 10.9 meV per Pa or U atom higher. The list leaves out further states, from +13.7 up.", "An order of the f orbitals strains the crystal by up to 0.2%, which is averaged out in the structure that is given.", "The electrons with a U may settle in several states, and this is the lowest that a search found in this cell. The orbitals with a U have less symmetry than the starting structure, and the atoms were free to follow.", "It is a half-metal, with its gap in the minority spin. r²SCAN puts the filled 5f levels of protactinium too high and the empty ones too low, which can close a gap, and then makes its magnetic order and spin polarisation unreliable. Such salts are usually insulators, so the real crystal may well have a gap.", "Spin–orbit coupling takes the ground state's density of states at the Fermi level from 0.14 to 0.19 per eV per atom."]}}